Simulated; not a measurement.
{"title": "A matched pair for the selective deposition of Mo: MoCl₅, with Si(nBu)(OH)₃ as the inhibitor, on Mo(110) and on Si₃N₄", "precursor": "MoCl₅ [molybdenum pentachloride]", "inhibitor": "Si(nBu)(OH)₃ [butyltrihydroxysilane]", "co-reactant": "H₂ [hydrogen]", "series": ["Selective deposition: MoCl₅ [molybdenum pentachloride], after each inhibitor, on two surfaces. The first is bare Mo(110), and the second is amorphous Si₃N₄ with 4.3 NH₂ and 4.3 NH per nm²"], "method": "Plane-wave PAW DFT, on periodic slabs. Learned potentials quenched any glass and proposed the poses and paths, and r²SCAN+rVV10 refined the lowest, so it gives the structures, bond lengths and charges. The other functionals' energies are single points on those structures, with hybrids only where the slab has a gap. A lower pose or path may exist, and only a few sorts of first reaction were searched. On a layer those were up to three sorts at what is left of the surface, and one attack on the inhibitor.", "known_errors": "Such calculations failed our test of whether they predict a measured selectivity. A kinetic rule, which we fixed beforehand, turned their energies into a call of growth on one surface, on the other, or with no selectivity. It was right for 22 of 50 published cases (44%), where always saying “no selectivity” is right for 25. Of the 25 selective cases it got 6 and had 3 backwards, and it called 9 of the other 25 selective. Where all the functionals agreed it was right for 19 of 38. On 24 further cases it got 11, as does that same guess. This tests the slabs, the energies and that rule together, and says nothing of any one energy's accuracy. The simpler comparisons of rates that are given here weren't tested themselves, and neither they nor the methods' agreement should be read as a forecast of whether or where a film grows. Each surface is one small, ideal patch, which is taken to stay as it is. A rate is that of the most reactive site that was found, however scarce, so a face with few such sites can seem as reactive as one with many. Steps, grain boundaries, dirt, later reactions, the precursor's decomposition in the gas and the growth of nuclei are left out, so a ratio of first steps' rates isn't a film's selectivity. This method's transition states missed our check against measurements: r²SCAN+rVV10 put 18 of 19, mostly of small molecules on silicon and metals, lower against the gas than experiments do, and was off by 0.38 eV on average (76% of their mean size, or 3.7 decades in a rate at 250 °C), and rev-vdW-DF2 by 0.30 eV (59%). A second check judged r²SCAN+rVV10's mean errors by pass marks that we fixed beforehand. Its measurements are mostly of small molecules, and its desorptions mostly of weakly bound ones, near 200 K. The 55 free-energy barriers to desorption from metals were 22% off, mostly too high, which passes, but is no better than guessing one value for all (rev-vdW-DF2 was 30% off, mostly too low, and misses). Without Au and Ag r²SCAN+rVV10's error is 32%, which would miss. The 31 on bare oxides and graphite were 18% off, which passes (rev-vdW-DF2 was 29% off, and misses). The 20 prefactors of desorption were 1.5 decades off, mostly too high, which only just passes, but is no better than guessing one value for all. The 16 free-energy barriers to a first reaction on metals were 26% off, mostly too low, which misses (rev-vdW-DF2 was 26% off, mostly too low, and misses). The 14 free-energy barriers to a layer's decomposition on metals were 51% off, mostly too high, which misses, and is no better than guessing one value for all (rev-vdW-DF2 was 50% off, and misses). The worst was four times too high, in a perfect layer that left its fragments no free site, and 3 more layers gave no value. The 10 chances that a precursor reacts at a collision were 4.2 decades off, too high in 8, which misses, and is no better than guessing one value for all (rev-vdW-DF2 was 4.0 decades off, too high in 8, and misses). About half of those references are our estimates from the dose that saturates a face, whereas the calculation is for its best site. The 12 chances that H₂ or CH₄ reacts at a collision with a metal were 1.6 decades off, too high in 12, which passes (rev-vdW-DF2 was 1.0 decades off, too high in 10, and passes). The 43 full layers' densities were 27% off, which misses. On metals the outcome was right for 42 of 43 molecules that react on heating, and 18 of 27 that leave whole, which misses. Another 5 of its slowest cases hadn't ended. No rate was checked for a precursor of Mo, Ru or Hf, on a native oxide, or for any precursor on a layer. The Si₃N₄ slab isn't in its lowest form. The values here count from the slab as it was prepared, unless they say otherwise.", "definitions": "Energies are electronic ones, in eV, with no zero-point term. A binding energy, a top and a reaction energy count from the surface and the molecule apart, and are negative where they lie lower. A reaction's top is its highest saddle, or what stands in for one, and its products may lie higher still. Its barrier is that top above the whole molecule's bound state, as it's given. No barrier was searched between that state and the gas or a path's start, so the desorption barrier is taken as the binding's size. A reaction's values are those of the site where its path was followed, and its product may lie lower at another. A table of the fastest reaction's rates takes each method's own fastest at each temperature. But on a layer each reaction's way in from the gas was followed too, and gives the top where it's the harder step. A layer's loss counts from the intact layer, with any co-reactant apart. It's that of one of the better-held molecules, so a weaker one may go sooner, and the last ones later. A method that has no value for it is given r²SCAN+rVV10's in the fates. Those and the uptakes are a freshly dosed layer's, before any co-reactant. A star marks what is bound to the surface, and ·H a molecule or ligand that has taken up a hydrogen.", "rates": {"about": "Rates are by transition-state theory, from each named method's energies on r²SCAN+rVV10's structures, with a value for each temperature. The spread is the range of the methods' logarithms. rev-vdW-DF2 and optB88-vdW are close kin, so their agreement shows little. Gases are ideal, with their translation, rigid rotation, symmetry number and spin. Calculated vibrations are r²SCAN+rVV10's harmonic ones, of the whole molecule and of the surface's light atoms that it engages. A small imaginary one counts as real, and any under 50 cm⁻¹ is raised to that. Vibrations from the clean face are r²SCAN+rVV10's harmonic ones for the same sort of state without the inhibitor, so they leave out any entropy that crowding takes. Estimated vibrations come from a rule of ours, which turns a gas's rigid motions into soft vibrations and is fitted to calculated ones, so their prefactors are only typical ones. On 919 calculated states, most of them outside that fit, it misses the free energy's thermal part by 12% on average (about 13-fold in a rate at 280 °C), and by far more with bulky ligands, so it's shifted to match a like calculated state where there is one. Every site is taken to cover 0.2 nm², to match the calculated one, to ignore its neighbours and to trap each molecule that strikes it while it's empty. Desorption follows from that by detailed balance. “At once” marks a constant over kT/h, about 10¹³ s⁻¹, where this theory fails and no spread is given. A reaction's rate is how fast an unreacted site is converted for good, if that were its only reaction. A product can fall back until its by-product leaves, or until a further step uses it up, which is assumed to take a second. Only the time that a site spends unreacted is counted, so a rate can exceed that step's. A reaction with no barrier, whose product lies below the bound molecule, is taken straight from the gas, with no wait as that molecule, so its rate is an upper limit. A layer's group that leaves as a molecule counts as lost only once it's in the gas. An H atom that splits off an arriving molecule on a metal is assumed not to return. The rate includes the wait for a molecule, so it can't exceed the collisions, and methods that all reach that limit may still differ on the barrier. Tunnelling, other conformers and a weakly bound molecule's free gliding are left out, so the spread isn't the whole error. These are single steps on an ideal face, and not rates of growth.", "celsius": [250, 400, 550], "pressures_Pa": {"inhibitor": 100, "co-reactant": 100}}, "surfaces": {"Mo(110)": {"is": "bare Mo(110)", "work_function_eV": {"r²SCAN+rVV10": 4.74}}, "Si₃N₄": {"is": "amorphous Si₃N₄ with 4.3 NH₂ and 4.3 NH per nm²", "note": "This is one patch of 1.2 nm² of one glass, whose sites differ from each other and from other patches'. Its top has tetrahedra that share an edge, which may be unusually reactive.", "slab's_band_edges_from_the_vacuum_eV": {"r²SCAN+rVV10": {"highest_filled": -4.53, "lowest_empty": -0.76}, "HSE06-D3(BJ)": {"highest_filled": -5.15, "lowest_empty": -0.75}}}}, "precursor_on_the_clean_surfaces": {"Mo(110)": {"cell": "1.12 nm², 64 atoms before the gas, 3×3 k-points and 510 eV", "doubts": ["Some of these results are doubtful; see the notes after them."], "whole_molecule": {"held_by": "4 bonds between its Mo and the face's Mo and 8 bonds between its Cl and the face's Mo", "shortest_distances_Å": {"its Mo to the face's Mo": 2.58, "its Cl to the face's Mo": 2.41}, "its_most_stretched_bond": "Mo–Cl, by 16%", "binding_energy_eV": {"r²SCAN+rVV10": -6.78, "rev-vdW-DF2": -6.31, "optB88-vdW": -6.23, "spread": "0.55 eV (8%)"}, "vibrations": "calculated", "desorption": {"log10_prefactor_per_second_at_400_C": 17.4, "log10_rate_constant_per_second": {"r²SCAN+rVV10": [-46.6, -32.3, -23.3], "rev-vdW-DF2": [-42.0, -28.8, -20.4], "optB88-vdW": [-41.3, -28.2, -19.9], "spread": [5.3, 4.1, 3.4]}}}, "fastest_reaction_by_r²SCAN+rVV10_at_400_C": {"equation": "MoCl₅ → MoCl₄* + Cl*", "doubts": ["Some of these results are doubtful; see the notes after them."], "sort": "scission of its Mo–Cl bond", "bader_charge_of_the_gas's_atoms_at_its_end_e": -2.19, "reaction_energy_eV": {"r²SCAN+rVV10": -7.56, "rev-vdW-DF2": -6.98, "optB88-vdW": -6.85, "spread": "0.71 eV (9%)"}, "vibrations": "calculated", "notes_on_the_results": {"doubts": ["No barrier was found on the path to its product, so its rate is an upper limit."]}}, "notes_on_the_results": {"doubts": ["The search for poses also met a reacted state (MoCl₅ → MoCl₃* + Cl* + Cl*) at about -7.7 eV in r²SCAN+rVV10, below the bound molecule and every product on the surface that is given. No path to it is given, so the molecule may be held more firmly than these values and rates suggest."]}}, "Si₃N₄": {"cell": "1.16 nm², 105 atoms before the gas, 1×1 k-points and 510 eV", "doubts": ["Some of these results are doubtful; see the notes after them."], "whole_molecule": {"held_by": "1 bond between its Mo and the face's N and 2 hydrogen bonds between its Cl and the face's H", "shortest_distances_Å": {"its Mo to the face's N": 1.88, "its Cl to the face's H": 2.08}, "its_most_stretched_bond": "Mo–Cl, by 10%", "bader_charge_of_the_bound_molecule_e": -0.68, "binding_energy_eV": {"r²SCAN+rVV10": -2.49, "rev-vdW-DF2": -2.27, "optB88-vdW": -2.47, "HSE06-D3(BJ)": -2.83, "spread": "0.56 eV (22%)"}, "vibrations": "calculated", "desorption": {"log10_prefactor_per_second_at_400_C": 18.3, "log10_rate_constant_per_second": {"r²SCAN+rVV10": [-4.3, 0.8, 3.9], "rev-vdW-DF2": [-2.2, 2.4, 5.2], "optB88-vdW": [-4.1, 0.9, 4.1], "HSE06-D3(BJ)": [-7.5, 1.9]}}}, "fastest_reaction_by_r²SCAN+rVV10_at_400_C": {"equation": "N–H* + MoCl₅ → N–MoCl₄* + HCl", "sort": "exchange of its Cl with the face's N–H", "lengths_at_its_top_Å": {"N–H, parting": 3.25, "Mo–Cl, parting": 3.53, "Mo–N, forming": 1.92}, "vibrations": "calculated", "log10_prefactor_per_second_at_400_C": 12.4, "notes_on_the_results": {"doubts": ["At its path's end the HCl has given its proton to another atom, so its desorption energy includes its forming again."]}}, "other_reactions": [{"equation": "MoCl₅ → MoCl₅*, with new covalent bonds", "r²SCAN+rVV10": {"reaction_energy_eV": -1.59}, "notes_on_the_results": {"doubts": ["At 400 °C its product mostly falls back."]}}], "notes_on_the_results": {"doubts": ["One of the face's protons moved to, or well towards, another atom under the bound molecule. The binding includes that, and no barrier to it was searched for."]}}}, "inhibitor_on_the_clean_surfaces": {"Mo(110)": {"cell": "1.12 nm², 64 atoms before the gas, 3×3 k-points and 540 eV", "whole_molecule": {"held_by": "2 bonds between its Si and the face's Mo and 4 bonds between its O and the face's Mo", "shortest_distances_Å": {"its Si to the face's Mo": 2.63, "its O to the face's Mo": 2.21}, "its_most_stretched_bond": "Si–O, by 18%", "bader_charge_of_the_bound_molecule_e": -0.87, "binding_energy_eV": {"r²SCAN+rVV10": -2.02, "rev-vdW-DF2": -1.74, "optB88-vdW": -1.74, "spread": "0.28 eV (14%)"}, "vibrations": "calculated", "desorption": {"log10_prefactor_per_second_at_400_C": 20.3, "log10_rate_constant_per_second": {"r²SCAN+rVV10": [1.7, 5.9, 8.5], "rev-vdW-DF2": [4.3, 7.9, 10.2], "optB88-vdW": [4.3, 7.9, 10.1], "spread": [2.6, 2.0, 1.7]}}}, "fastest_reaction_by_r²SCAN+rVV10_at_400_C": {"equation": "Si(nBu)(OH)₃ → C₄H₁₁O₃Si* + H*, by O–H scission", "doubts": ["Some of these results are doubtful; see the notes after them."], "sort": "scission of its O–H bond", "lengths_at_its_top_Å": {"O–H, parting": 1.16}, "bader_charge_of_the_gas's_atoms_at_its_end_e": -1.28, "reaction_energy_eV": {"r²SCAN+rVV10": -3.56, "rev-vdW-DF2": -3.15, "optB88-vdW": -3.26, "spread": "0.41 eV (12%)"}, "vibrations": "calculated and estimated", "log10_prefactor_per_second_at_400_C": 14.2, "notes_on_the_results": {"doubts": ["Its reaction energy is that of a lower form of the product, to which no way was calculated."]}}, "other_reactions": [{"equation": "Si(nBu)(OH)₃ → Si(nBu)(OH)₂* + OH*", "doubts": ["Some of these results are doubtful; see the notes after them."], "r²SCAN+rVV10": {"reaction_energy_eV": -2.58}, "notes_on_the_results": {"doubts": ["At 400 °C its product mostly falls back.", "Its reaction energy is that of a lower form of the product, to which no way was calculated."]}}]}, "Si₃N₄": {"cell": "1.16 nm², 105 atoms before the gas, 1×1 k-points and 540 eV", "whole_molecule": {"held_by": "2 hydrogen bonds between its H and the face's N and 1 hydrogen bond between its O and the face's H", "shortest_distances_Å": {"its H to the face's N": 1.81, "its O to the face's H": 2.09}, "its_most_stretched_bond": "O–H, by 4%", "bader_charge_of_the_bound_molecule_e": -0.1, "binding_energy_eV": {"r²SCAN+rVV10": -1.44, "rev-vdW-DF2": -1.32, "optB88-vdW": -1.54, "HSE06-D3(BJ)": -1.54, "ωB97M-V": -1.42, "spread": "0.22 eV (15%)"}, "vibrations": "calculated", "desorption": {"log10_prefactor_per_second_at_400_C": 20.0, "log10_rate_constant_per_second": {"r²SCAN+rVV10": [7.2, 10.1, 11.9], "rev-vdW-DF2": [8.4, 11.0, 12.7], "optB88-vdW": [6.3, 9.3, 11.3], "HSE06-D3(BJ)": [6.3, 9.4, 11.3], "ωB97M-V": [7.5, 10.3, 12.1], "spread": [2.1, 1.7]}}}, "fastest_reaction_by_r²SCAN+rVV10_at_400_C": {"equation": "NH₂* + Si(nBu)(OH)₃ → C₄H₁₁O₃Si* + NH₃", "sort": "condensation of its O–H with the face's N–H group", "lengths_at_its_top_Å": {"O–H, parting": 1.69, "H–N, forming": 1.05, "Si–O, forming": 2.51}, "desorption_barrier_of_the_by_product_eV": {"rev-vdW-DF2": 0.36, "optB88-vdW": 0.43, "HSE06-D3(BJ)": 0.4}, "vibrations": "calculated and estimated", "log10_prefactor_per_second_at_400_C": 12.3}, "other_reactions": [{"equation": "Si(nBu)(OH)₃ → C₄H₁₁O₃Si* + H*, by O–H scission, opening one of the face's Si–N bonds", "doubts": ["Some of these results are doubtful; see the notes after them."], "r²SCAN+rVV10": {"reaction_energy_eV": -2.11}, "notes_on_the_results": {"doubts": ["At 400 °C its product mostly falls back.", "On its path the molecule comes near its periodic image, so the values include that contact.", "Its reaction energy is that of a lower form of the product, to which no way was calculated."]}}, {"equation": "N–H* + Si(nBu)(OH)₃ → N–Si(nBu)(OH)₂* + H₂O"}]}}, "inhibitor_layers": {"Si₃N₄": {"form": "a layer of SiC₄H₁₁O₃ from Si(nBu)(OH)₃, held by O–Si bonds, in place of some of the face's NH₂ (Si(nBu)(OH)₃ + NH₂* → SiC₄H₁₁O₃* + NH₃)", "molecules_in_the_cell": 4, "molecules_per_nm2": 3.4, "height_Å": 6.3, "bonds_to_the_face": {"O–Si": {"for_each_molecule": 1.0, "mean_Å": 1.63}}, "hydrogen_bonds": {"the face's N–H to its O": {"for_each_molecule": 0.8, "mean_Å": 2.15}, "its O–H to the face's N": {"for_each_molecule": 0.8, "mean_Å": 1.95}}, "share_of_the_face_hidden_from_above": 0.95, "widest_opening_from_above_Å": 1.1, "widest_opening_with_one_missing_Å": 4.2, "face's_protons_left_in_the_cell": {"N–H": 7}, "energy_of_adding_the_first_eV": {"r²SCAN+rVV10": -1.64, "rev-vdW-DF2": -1.54, "optB88-vdW": -1.74, "HSE06-D3(BJ)": -1.75, "ωB97M-V": -1.65, "spread": "0.21 eV (13%)"}, "loss_by_heat": {"equation": "C₄H₁₁O₃Si* + H* → C₄H₁₀ + H₂O₃Si*", "reaction_energy_with_the_by_product_in_the_gas_eV": {"r²SCAN+rVV10": 0.07, "rev-vdW-DF2": 0.13, "optB88-vdW": 0.28, "HSE06-D3(BJ)": 0.12, "ωB97M-V": 0.04, "spread": "0.24 eV"}, "vibrations": "calculated"}, "loss_by_H₂": {"equation": "C₄H₁₁O₃Si* + H₂ → Si(nBu)(OH)₃ + H*", "reaction_energy_with_the_by_product_in_the_gas_eV": {"r²SCAN+rVV10": 2.5, "rev-vdW-DF2": 2.35, "optB88-vdW": 2.67, "HSE06-D3(BJ)": 2.47, "ωB97M-V": 2.47, "spread": "0.32 eV (13%)"}, "vibrations": "calculated"}}}, "precursor_on_a_full_layer": {"Mo(110)": {"cell": "1.54 nm², with 240 atoms in the slab and its layer, 2×2 k-points and a cutoff of 540 eV", "doubts": ["Some of these results are doubtful; see the notes after them."], "whole_molecule": {"held_by": "the charge that it has traded with the surface, with no bond or hydrogen bond, going by distances", "shortest_distances_Å": {"its Cl to an inhibitor's H": 2.5}, "height_of_its_Mo_above_the_undisturbed_layer's_highest_heavy_atom_Å": 1.7, "bader_charge_of_the_bound_molecule_e": -0.73, "binding_energy_eV": {"r²SCAN+rVV10": -1.73, "rev-vdW-DF2": -1.39, "optB88-vdW": -1.65, "spread": "0.34 eV (20%)"}, "vibrations": "estimated", "desorption": {"log10_prefactor_per_second_at_400_C": 16.8, "log10_rate_constant_per_second": {"r²SCAN+rVV10": [5.0, 7.1], "rev-vdW-DF2": [4.8, 7.5, 9.2], "optB88-vdW": [2.4, 5.6, 7.6]}}}, "fastest_reaction_by_r²SCAN+rVV10_at_400_C": {"equation": "[C₄H₁₁O₃Si]H* + MoCl₅ → [C₄H₁₁O₃Si]MoCl₄* + HCl, where the inhibitor's group is in square brackets", "doubts": ["Some of these results are doubtful; see the notes after them."], "sort": "an attack at the inhibitor's own O–H", "lengths_at_its_top_Å": {"O–H, parting": 1.96, "H–Cl, forming": 1.31, "Mo–O, forming": 1.94}, "vibrations": "estimated", "log10_prefactor_per_second_at_400_C": 12.0, "notes_on_the_results": {"doubts": ["Its saddle wasn't followed down to the reactants and the products.", "Its product has a MoSiC₄H₁₁O₃Cl₄ with no bond to the face or the layer. Whether that would stay wasn't calculated.", "In the learned potential its products didn't keep the equation's bonds while they lay together on the surface, so only their energy apart is given.", "The search met a form of the layer that lies 0.82 eV below the one that it was given, and its energies count from that."]}}, "notes_on_the_results": {"doubts": ["The bound precursor is partly or wholly an ion, with no bond to the face or the layer. Such ions repel, so this binding holds only for about one to a cell, and doesn't show that they would fill the sites. No hybrid checked that transfer of charge, which semilocal functionals tend to overstate.", "The search met a form of the layer that lies 0.82 eV below the one that it was given, and its energies count from that."]}}, "Si₃N₄": {"cell": "1.16 nm², with 169 atoms in the slab and its layer, 1×1 k-points and a cutoff of 540 eV", "not_searched": ["The clean face's reaction MoCl₅ → MoCl₅*, with new covalent bonds wasn't searched here."], "whole_molecule": {"held_by": "hydrogen bonding of its Cl to an inhibitor's H", "shortest_distances_Å": {"its Cl to an inhibitor's H": 2.57}, "height_of_its_Mo_above_the_undisturbed_layer's_highest_heavy_atom_Å": 0.7, "bader_charge_of_the_bound_molecule_e": -0.09, "binding_energy_eV": {"r²SCAN+rVV10": -0.59, "rev-vdW-DF2": -0.56, "optB88-vdW": -0.82, "HSE06-D3(BJ)": -0.68, "spread": "0.26 eV (44%)"}, "vibrations": "estimated", "desorption": {"log10_rate_constant_per_second": {"r²SCAN+rVV10": [12.3, "at once", "at once"], "rev-vdW-DF2": [12.5, "at once", "at once"], "optB88-vdW": [11.5, 12.4], "HSE06-D3(BJ)": [11.4, 12.6, "at once"]}}}}}, "precursor_on_a_layer_with_one_molecule_missing": {"Mo(110)": {"cell": "1.54 nm², with 221 atoms in the slab and its layer, 2×2 k-points and a cutoff of 540 eV", "doubts": ["Some of these results are doubtful; see the notes after them."], "not_searched": ["The products of an attack at the O that anchors the inhibitor, with a ligand going to the face's Mo didn't keep their bonds as DFT relaxed them."], "whole_molecule": {"held_by": "the charge that it has traded with the surface, with no bond or hydrogen bond, going by distances", "shortest_distances_Å": {"its Cl to an inhibitor's H": 2.67}, "height_of_its_Mo_above_the_undisturbed_layer's_highest_heavy_atom_Å": 0.7, "bader_charge_of_the_bound_molecule_e": -0.85, "binding_energy_eV": {"r²SCAN+rVV10": -2.05, "rev-vdW-DF2": -1.48, "optB88-vdW": -1.74, "spread": "0.57 eV (28%)"}, "vibrations": "estimated", "desorption": {"log10_prefactor_per_second_at_400_C": 16.8, "log10_rate_constant_per_second": {"r²SCAN+rVV10": [2.6, 5.2], "rev-vdW-DF2": [4.0, 6.9, 8.7], "optB88-vdW": [4.9, 7.1]}}}, "note_on_the_rates": "They take the molecule to wait as the bound ion, whose coverage isn't known. An empty site's rate, which is an upper limit, has a log10 of 0.3 at 400 °C in r²SCAN+rVV10.", "notes_on_the_results": {"doubts": ["A proton of the surface has already moved in the bound state, from which no path was searched, so a barrier from it is an upper limit, and a rate that waits on it a lower one.", "The bound precursor is partly or wholly an ion, with no bond to the face or the layer. Such ions repel, so this binding holds only for about one to a cell, and doesn't show that they would fill the sites. No hybrid checked that transfer of charge, which semilocal functionals tend to overstate.", "The search met a form of the layer that lies 1.27 eV below the one that it was given, and its energies count from that.", "Other bonds changed too, or an inhibitor was pushed up, and the energies include that."]}}}, "comparison": {"about": "These are calculated steps on ideal slabs, and no forecast of whether or where a film grows, even where the methods agree. A rule that we built on such steps called 22 of 50 published cases of selective deposition rightly (44%), where always saying “no selectivity” gets 25. What follows comes from the same states as the rates above. The precursor's uptake is how often an empty site gains it for at least a second. Where the bound molecule stays that long, every collision is assumed to count, less any that a calculated saddle before that state turns back. Otherwise it's the collisions times the chance of its likeliest reaction that leaves its central atom there. It has a range where a product can fall back or carry that atom off, or where the whole molecule, if it ignored its neighbours, would fill most sites but leaves within a second, as the further step that uses that state up takes a second or no time. Where r²SCAN+rVV10 has a by-product leave within that second, its calculated exit is the further step, and gives no range. By our own criterion the inhibitor stays where a lone molecule takes the layer's form within 100 s at 100 Pa, and then can't return to the gas within a second. A form that loses an H to a metal, or an acidic one to a bare metallic nitride's N or a metal's adsorbed O (whose hop to the metal is assumed), stays instead unless it's over 0.2 eV uphill in free energy, with that H adsorbed or gone as H₂ at 0.1 Pa, and always where we lack the H's energy. The layer is then taken to be complete, unless heat removes one of its molecules, or takes one over the top of a scission on a metal (other than a β hydrogen's), within a second, which may only thin it, and the precursor then has no rate. Nor has it where a form that wouldn't last crosses such a top, or loses one of two fragments other than H, sooner than it returns to the gas. Otherwise, where no form stays the surface is taken to be clean, though a few molecules may still break there, and where only another form does, whose layer wasn't calculated, the precursor has no rate. A layer is full by our own cut-off on what a further molecule gains, and a missing molecule's site is as it was before the inhibitor came. Further bonds, cross-links and reactions of a molecule's leftover ligands are left out, and only a few sorts of loss were searched. A form that has given off a by-product is assumed not to return, though on a hydroxylated oxide it might, by taking a neighbouring OH's proton.", "the_inhibitor's_fate": {"Mo(110)": {"r²SCAN+rVV10": ["stays", "stays", "stays"], "rev-vdW-DF2": ["stays", "stays", "stays"], "optB88-vdW": ["stays", "stays", "stays"]}, "Si₃N₄": {"r²SCAN+rVV10": ["stays", "stays", "stays"], "rev-vdW-DF2": ["stays", "stays", "stays"], "optB88-vdW": ["stays", "stays", "stays"], "HSE06-D3(BJ)": ["stays", "stays", "stays"], "ωB97M-V": ["stays", "stays", "stays"]}}, "log10_of_the_precursor's_uptake_on_Mo(110)_over_that_on_Si₃N₄": {"without the inhibitor": {"r²SCAN+rVV10": [0.0, 0.1, 0.5], "rev-vdW-DF2": [0.0, 0.5, "0.4 to 1.4"], "optB88-vdW": [0.0, 0.0]}}, "at_400_C": {"the inhibitor": "By r²SCAN+rVV10, on Mo(110) the inhibitor stays, and on Si₃N₄ it stays. On Mo(110) each of its molecules keeps a reactive group on its Si, whose further reactions are left out. On Si₃N₄ one more molecule would still lower the free energy, by about 0.7 eV, so a real layer may be denser, and may block better. On Si₃N₄ each of its molecules keeps a reactive group on its Si, whose further reactions are left out. The film's own surface is like Mo(110), so in this model further doses of the inhibitor would fare on the film as they do there.", "without the inhibitor": "By r²SCAN+rVV10, on Mo(110) the precursor binds by 6.8 eV and stays, and is assumed to be taken up at every collision, which is an upper limit, as any barrier on its way in is left out. On Si₃N₄ the precursor is taken up by reacting (N–H* + MoCl₅ → N–MoCl₄* + HCl), at about 10^4 s⁻¹. On Si₃N₄ that uptake is an empty site's, but most sites hold the whole molecule, and so react at about 10^2 s⁻¹. Its calculated uptake is within tenfold on the two by all 3 methods. It's over 1 s⁻¹ on both by all 3 methods."}}, "run_times": {"about": "Measured hours of all the calculations that this pair draws on, most of which other records share. A card is a GPU.", "programs": ["dft", "dft", "PET-MAD-S 1.6.0", "dft-python", "simple-dftd3 1.7"], "r²SCAN+rVV10": {"core_hours": 3714.89}, "rev-vdW-DF2": {"core_hours": 324.52}, "optB88-vdW": {"core_hours": 263.24}, "HSE06-D3(BJ)": {"core_hours": 72.58, "card_hours": 0.09}, "ωB97M-V": {"core_hours": 170.34, "card_hours": 0.01}, "searches, and other runs": {"core_hours": 1230.49, "card_hours": 0.31}}}